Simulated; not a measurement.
{"formula": "InSnS2", "space_group": "P-1", "property": "Mössbauer parameters", "of": {"nucleus": "119Sn"}, "method": {"name": "r²SCAN+rVV10", "program": "dft", "known_error": "In our tests its isomer shifts missed 27 measured ones by 0.12 mm/s on average, and its splittings were typically a quarter off, and too large for tin(II)."}, "notes": ["The parameters are for atoms at rest. Velocities are for the γ ray of 23.87 keV. The splitting has the sign of eQVzz, for the excited level's tabulated quadrupole moment Q of −132 mb (Stone, IAEA, INDC(NDS)-0833, 2021). A site's number counts its element's sites in the structure's order.", "The isomer shift is against CaSnO₃ or SnO₂, from the density at the nucleus by a straight line that is fitted to the measured shifts of 27 sites. How well it ranks similar crystals hasn't been tested.", "Spin–orbit coupling is left out, which can move the gradients at and beside In and Sn. In our tests it moved some heavy elements' by next to nothing, and Bi's in Bi₂Se₃ by over half.", "Where the asymmetry is near 1, the signs and Vzz's axis say little."], "caution": "The crystal's structure or ground state is in some doubt; see the notes after the results.", "structure": {"cell": {"a": 7.125, "b": 9.137, "c": 14.756, "alpha": 72.52, "beta": 70.9, "gamma": 65.81}, "sites": [["In", "2i", -0.0049, 0.3183, 0.3744], ["In", "2i", 0.298, 0.549, 0.1181], ["In", "2i", 0.4153, 0.9566, 0.1148], ["In", "2i", 0.4158, 0.2215, 0.3841], ["Sn", "2i", 0.039, 0.1067, 0.6236], ["Sn", "2i", 0.2513, 0.9244, 0.8804], ["Sn", "2i", 0.1117, 0.6355, 0.8761], ["Sn", "2i", 0.462, 0.6776, 0.3862], ["S", "2i", 0.1174, 0.1028, 0.2503], ["S", "2i", 0.0684, 0.4599, 0.7804], ["S", "2i", 0.1334, 0.8621, 0.0949], ["S", "2i", 0.2693, 0.8451, 0.5398], ["S", "2i", 0.2546, 0.4738, 0.5143], ["S", "2i", 0.3491, 0.3744, 0.0042], ["S", "2i", 0.5093, 0.4411, 0.244], ["S", "2i", 0.3584, 0.0449, 0.6856]], "relaxed_in": "r²SCAN+rVV10", "starting_structure": "a calculated one from the Alexandria database"}, "values": {"sites": {"Sn1": {"isomer_shift_mm_per_s": 3.05, "quadrupole_splitting_mm_per_s": 1.74, "Vzz_1e21_V_per_m2": 18.3, "asymmetry": 0.98}, "Sn2": {"isomer_shift_mm_per_s": 3.33, "quadrupole_splitting_mm_per_s": 0.63, "Vzz_1e21_V_per_m2": -6.96, "asymmetry": 0.79, "Vzz_axis": "at 84° to its shortest bond (to S)"}, "Sn3": {"isomer_shift_mm_per_s": 3.11, "quadrupole_splitting_mm_per_s": 1.26, "Vzz_1e21_V_per_m2": -15.0, "asymmetry": 0.27, "Vzz_axis": "at 16° to its shortest bond (to S)"}, "Sn4": {"isomer_shift_mm_per_s": 3.4, "quadrupole_splitting_mm_per_s": 1.79, "Vzz_1e21_V_per_m2": -20.8, "asymmetry": 0.46, "Vzz_axis": "at 15° to its shortest bond (to S)"}}, "mean_isomer_shift_mm_per_s": 3.22}, "ground_state": {"method": "r²SCAN+rVV10", "program": "dft", "energy_above_hull_meV_per_atom": 122, "magnetic_order": "none"}, "notes_on_the_results": {"notes": ["At Sn1 the asymmetry is so near 1 that the quadrupole splitting and Vzz have no sign.", "By Löwdin's projections, Sn1's valence shell holds 1.69 s and 1.81 p electrons, of which the p orbital along the axis of Vzz holds 0.74 electrons, and the two across it 0.53 each on average; Sn3's valence shell holds 1.70 s and 1.82 p electrons, of which the p orbital along the axis of Vzz holds 0.69 electrons, and the two across it 0.56 each on average; Sn4's valence shell holds 1.78 s and 1.72 p electrons, of which the p orbital along the axis of Vzz holds 0.69 electrons, and the two across it 0.52 each on average. These counts move charge from anions to cations, so they compare only between sites with like neighbours, and to about 0.03 electron. In our tests such counts followed large changes of a gradient, but not always those of about 10%. In a few test crystals an s electron was worth about +3.6 mm/s of shift, and a p electron −0.4.", "The remaining notes are on the crystal's structure and ground state.", "The crystal's relaxation moved far from the starting structure.", "At its size, the gap in r²SCAN+rVV10 is typically 20 to 40% too narrow, by our tests, and can be under half the real one."]}, "run_times": {"this_property": ["r²SCAN+rVV10 single point with electric field gradients (32 atoms, 64 k-points): 30 s on 16 vCPUs (AMD EPYC).", "r²SCAN+rVV10 single point (32 atoms, 64 k-points): 54 s on 16 vCPUs (AMD EPYC).", "Together these used 22 vCPU-minutes."]}}